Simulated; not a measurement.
{"formula": "BiMnSe2", "space_group": "R-3m", "property": "Bader charges", "method": {"name": "r²SCAN+rVV10, with Bader's analysis of the density", "program": "our DFT code", "known_error": "In our tests on over 100 crystals, our DFT code's and VASP's mean charges of an element differed by 0.01 e in the median, and by about 0.3 e at most, in perchlorates, where our DFT code's match a calculation with all the electrons."}, "notes": ["A Bader charge is not an oxidation state: in a salt it's usually smaller, and in an alloy it also counts how the atoms share the space.", "Our own script averages the atoms' charges, and gives any maximum of the density on a bond between two like atoms of a non-metal or metalloid to those atoms.", "Electrons between the atoms, as in an electride, count as an atom's unless the density has a maximum there.", "The values leave out spin–orbit coupling.", "The remaining notes are on the crystal's structure and ground state.", "Without a U, r²SCAN+rVV10 can turn an insulating sulfide or selenide with moments into a metal, as r²SCAN did GaV₄S₈ in our tests, though most such metals had no gap in HSE06 either.", "r²SCAN+rVV10 can give a metal moments that are too large, or that the real one lacks, and can choose the wrong order."], "caution": "The crystal's structure or ground state is in some doubt; see the notes after the results.", "values": {"mean_charges_e": {"Bi": 0.39, "Mn": 1.18, "Se": -0.79}, "mean_basin_volumes_Å3": {"Bi": 33.7, "Mn": 10.7, "Se": 27.4}}, "structure": {"cell": {"a": 3.64, "c": 25.953}, "sites": [["Bi", "3a", 0, 0, 0], ["Mn", "3b", 0, 0, 0.5], ["Se", "6c", 0, 0, 0.1116]], "relaxed_in": "r²SCAN+rVV10", "starting_structure": "a calculated one from the Alexandria database"}, "ground_state": {"method": "r²SCAN+rVV10", "program": "our DFT code", "energy_above_hull_meV_per_atom": 123, "magnetic_order": "ferromagnetic"}, "notes_on_the_results": {"notes": ["The remaining notes are on the crystal's structure and ground state.", "The Mn ions lie on a symmetry axis and, by a rough count from the net moment, may have their d level partly filled, and no run started from a Jahn–Teller distortion that alternates from ion to ion. So r²SCAN+rVV10 could have missed a gap that needs such a distortion, or an order of the orbitals or charges."]}, "run_times": {"this_property": ["Our DFT code, r²SCAN+rVV10 single point with Bader charges (4 atoms, 3,136 k-points, spin-polarised): 40 s on 16 vCPUs (AMD EPYC)."]}}